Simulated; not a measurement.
{"formula": "Cs5RbH6", "space_group": "C2/m", "property": "spin–orbit splittings at the band edges", "method": {"name": "r²SCAN with spin–orbit coupling", "program": "dft", "known_error": "In our tests on 11 semiconductors with no atom heavier than tellurium, r²SCAN's split-off energies were typically 5% under the measured ones (in Carrier and Wei, arXiv:cond-mat/0403409), while its gaps are usually too narrow, and its spin splittings have had only one test against measurement (Sakano et al., arXiv:1205.3005)."}, "notes": ["The bands, and so the gap, were made self-consistent with spin–orbit coupling, with no atom moved.", "The crystal has an inversion, which with time reversal keeps every level twofold, so no band's spins are split.", "Coordinates of k are in the reciprocal axes of the conventional cell.", "The remaining notes are on the crystal's structure and ground state.", "The gap in r²SCAN+rVV10 is typically 20 to 30% too narrow, by our tests."], "structure": {"cell": {"a": 7.638, "b": 13.224, "c": 7.632, "beta": 109.51}, "sites": [["Cs", "2a", 0, 0, 0], ["Cs", "4g", 0, 0.3316, 0], ["Cs", "4h", 0, 0.1666, 0.5], ["Rb", "2d", 0, 0.5, 0.5], ["H", "4i", 0.2601, 0, 0.745], ["H", "8j", 0.2421, 0.3392, 0.7439]], "relaxed_in": "r²SCAN+rVV10", "starting_structure": "a calculated one from the Alexandria database"}, "values": {"r²SCAN_gap_without_the_coupling_eV": 2.69, "r²SCAN_gap_with_the_coupling_eV": 2.69, "valence_top_at": "zone-boundary point k = (0, 1, 0)", "conduction_bottom_at": "Γ", "valence_spin_splitting_meV": 0, "valence_spin_splitting_coefficient_α_eV_Å": 0, "conduction_spin_splitting_meV": 0, "conduction_spin_splitting_coefficient_α_eV_Å": 0}, "ground_state": {"method": "r²SCAN+rVV10", "program": "dft", "energy_above_hull_meV_per_atom": 8, "magnetic_order": "none"}, "notes_on_the_results": {"notes": ["Without the coupling, neither edge is a threefold level that lies clear of the other bands, so no split-off energy is given."]}, "run_times": {"this_property": ["r²SCAN single point, 2 runs (12 atoms): 8 s (3×3×3 k-mesh) and 9 s (5×5×5 k-mesh) on 4 vCPUs.", "r²SCAN single point with band energies (12 atoms, 3×3×3 k-mesh, bands at 72 k-points): 5 s on 16 vCPUs (Intel Xeon).", "r²SCAN single point with band energies, 2 runs (12 atoms, 3×3×3 k-mesh): 8 s (bands at 15 k-points) and 14 s (bands at 34 k-points) on 4 vCPUs (Intel Xeon).", "r²SCAN+SOC single point with band energies (12 atoms, 3×3×3 k-mesh, with a search for the band edges over many further k-points): 14 s on 16 vCPUs (Intel Xeon).", "Together these used 7.7 vCPU-minutes."]}}